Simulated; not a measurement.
{"formula": "InGa3As4", "space_group": "P-43m", "property": "point defect", "of": {"defect": "As vacancy"}, "method": {"name": "r²SCAN+rVV10 supercell at one k-point, searched from several starting structures in PBEsol, corrected for its size, and set against HSE06's band edges", "program": "VASP 6.6.1, with our DFT code for the band edges and the permittivity, and pydefect 0.10.1 for the correction", "known_error": "Seven anion vacancies' levels were 0.6 eV from measured ones on average; formation energies were 0.5 eV off for Schottky and Frenkel pairs, nearly all in halides, and a like calculation of neutral oxygen vacancies was 0.8 eV off."}, "notes": ["Charges from +3 to −3 were calculated, in a supercell of 48 atoms whose images lie 10.0 Å apart. There, at one mean-value k-point, away from Γ, VASP relaxed 20 defect structures with PBEsol, and then, with r²SCAN+rVV10, the best at each charge that the defect held. A relaxation stops, often at its first step in the second functional, once it is predicted to gain under 4 meV more in the first or 8 meV in the second, and that gain is counted. One that runs out of steps may have up to 50 meV left. The size correction (after Kumagai and Oba) uses a static permittivity of 14.3."], "caution": "Some of these results are doubtful; see the notes after them.", "structure": {"cell": {"a": 5.757}, "sites": [["In", "1a", 0, 0, 0], ["Ga", "3c", 0, 0.5, 0.5], ["As", "4e", 0.2596, 0.2596, 0.2596]], "relaxed_in": "r²SCAN+rVV10", "starting_structure": "an ordered model of a disordered alloy, made by putting other elements into a structure from the Materials Project or the Crystallography Open Database and relaxing it with the learned potential PET-OMat"}, "values": {"host_band_gap_eV": 1.0, "stable_charges": [1, 0, -1, -2], "transition_levels": [{"charges": "+1/0", "above_valence_band_eV": 0.54, "below_conduction_band_eV": 0.45}, {"charges": "0/-1", "above_valence_band_eV": 0.71, "below_conduction_band_eV": 0.28}, {"charges": "-1/-2", "above_valence_band_eV": 0.96, "below_conduction_band_eV": 0.04}], "formation_energy_with_fermi_level_at_valence_band_top_eV": {"+3": 2.39, "+2": 2.31, "+1": 1.92, "0": 2.46, "-1": 3.18, "-2": 4.13, "-3": 5.18}, "formation_energy_with_fermi_level_in_mid_gap_eV": 2.42, "growth_for_these_energies": {"favours_the_defect": "most", "chemical_potentials_from_elements_at_0_K_eV": {"As": -0.72}, "in_equilibrium_with": ["the phases into which the crystal would decompose, in its place", "elemental In", "solid GaAs from the Materials Project"]}, "opposite_growth": {"chemical_potentials_from_elements_at_0_K_eV": {"As": 0.0}, "in_equilibrium_with": ["the phases into which the crystal would decompose, in its place", "elemental As"], "adds_to_formation_energy_eV": 0.72}, "unpaired_electrons": {"+1": 0, "0": 1, "-1": 0, "-2": 1}, "capture_of_a_carrier": {"charge_before": 0, "captures": "hole", "zero_phonon_line_eV": 0.54, "relaxation_energy_eV": 0.35, "mean_phonon_energy_meV": 13, "huang_rhys_factor": 26.3, "classical_barrier_to_nonradiative_capture_eV": 0.03, "emission_peak_if_radiative_eV": null, "emission_width_at_300_K_eV": null}}, "ground_state": {"method": "r²SCAN+rVV10", "program": "our DFT code", "energy_above_hull_meV_per_atom": 20, "magnetic_order": "none"}, "notes_on_the_results": {"notes": ["Aligned by the mean electrostatic potential, HSE06's valence-band top lies 0.15 eV below r²SCAN+rVV10's, and its conduction-band bottom 0.24 eV above r²SCAN+rVV10's, whose gap is 0.61 eV with the supercell's settings. Unless it is said below, a deep level stays put while those edges move, so its depth changes by that edge's shift.", "At a charge of +1, its 3 nearest Ga (at first 2.46 Å away) move by up to 0.5 Å outwards and 0.2 Å inwards, and its nearest In (at first 2.59 Å away) moves about 0.7 Å inwards. At a charge of 0, with one unpaired electron and 42% of the atoms' spin on two Ga, one In atom nearby moves 1.0 Å towards the site, and then has 3 As at 2.73 to 2.85 Å and 2 Ga at 2.98 to 3.04 Å. At a charge of −1, its 3 nearest Ga (at first 2.46 Å away) move by 0.2 to 0.4 Å inwards, and its nearest In (at first 2.59 Å away) moves about 0.75 Å inwards. At a charge of −2, with one unpaired electron and 36% of the atoms' spin on two Ga, one In atom nearby moves 1.4 Å towards the site, and then has 3 Ga at 2.73 to 2.95 Å and 3 As at 2.96 to 3.02 Å.", "At a charge of +3 it or the atoms near it can rearrange, but the best such structure that was found misses being stable by 0.47 eV where it comes nearest: its 3 nearest Ga (at first 2.46 Å away) move about 0.55 Å outwards, and its nearest In (at first 2.59 Å away) moves about 0.4 Å outwards.", "These energies put the crystal 20 meV per atom above its competing phases of other formulas, which is within the functional's error, so it is taken as level with them, which narrows the chemical potentials' range or fixes them.", "At a charge of 0 the defect can capture a hole from the valence-band top, which frees 0.54 eV. The atoms then move, by 7.1 amu^½ Å in mass-weighted distance, and give 0.35 eV to phonons, so the emission peaks at 0.19 eV. Of that relaxation, 0.02 eV is the correction for the cell's size, mostly for the ions' polarisation beyond it. The motion and its forces are only those within the cell. By the forces that set off that motion, the phonons' mean energy is 13 meV, and so the Huang–Rhys factor is 26. That makes the band 0.16 eV wide at half its height in the cold, and 0.32 eV at 300 K. The two states' parabolas cross 0.03 eV up, which is the classical barrier to capture without light. Any error in HSE06's gap passes into these energies. Stiff modes rule the phonons' mean energy, so the Huang–Rhys factor is a lower bound. By these energies so much of what the capture frees goes to phonons that it would hardly give light, so its peak and width are only for information. In our tests in GaN, this method's emission peaks were 0.15 to 0.9 eV too low.", "That near the conduction-band bottom, and at so high a charge, (−1/−2) may not lie in the gap at all, given the error of the correction for the cell's size.", "At a charge of −3, where it isn't stable, the last carriers may be the band's own, which only so small a cell holds near the defect. The level (−1/−2) lies inside r²SCAN's own conduction band, and would leave the gap if it moved with that edge to HSE06's. The charge 0 is stable by only 0.08 eV, which is within this method's error, so it may not be stable at all. Only the nearest neighbours are listed, so longer bonds may be left out.", "The remaining notes are on the crystal's structure and ground state.", "At its size, the gap in r²SCAN+rVV10 is typically 20 to 40% too narrow, by our tests, and can be under half the real one."]}, "run_times": {"this_property": ["Our DFT code, r²SCAN single point, 2 runs (8 atoms): 5 s (54 k-points) and 7 s (256 k-points) on 4 vCPUs (AMD EPYC).", "Our DFT code, r²SCAN single point with band energies, 3 runs (8 atoms): from 5 s (128 k-points, bands at 2 k-points) to 11 s (128 k-points, bands at 48 k-points) on 4 vCPUs (AMD EPYC), summing to 21 s.", "Our DFT code, HSE06 single point with band energies (8 atoms, 5×5×5 k-mesh, bands at 1 k-point): 36 s on 16 vCPUs (AMD EPYC).", "Our DFT code, r²SCAN DFPT Γ-point phonons, permittivity and Born charges with their ground state (8 atoms, 256 k-points, 256-point k-mesh for the density and further k-points of its own for the field's response): 33 s on 16 vCPUs (AMD EPYC).", "pydefect, finite-size charge corrections, 25 runs: 2 to 3 s each on 4 vCPUs, summing to 61 s.", "Its runs, timed or not, include those on the perfect crystal, and any on an element, but not those behind its hull of competing phases."]}}